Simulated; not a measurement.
{"material": "amorphous B₀.₅Si₀.₅O₁.₀₇N₀.₄₆ on GaN", "family": "amorphous insulators on GaN and silicon carbide", "design": {"channel": "GaN", "host": "B", "guest": "Si", "share": 0.5, "nitrogen": 0.3}, "what": "one cell of amorphous B₀.₅Si₀.₅O₁.₀₇N₀.₄₆", "formula": "B25N23O53Si25", "method": "Quenched from the melt with the learned potential PET-MAD, which also gave the vibrations, and relaxed with its cell in r²SCAN (our DFT code). The gap with vibrations is from one snapshot, so its difference from the gap at rest is noisy. A gap is at Γ. It passes over one filled level for every 20 anions, and up to as many empty ones that are spread over fewer than ten atoms. The optical permittivity is from r²SCAN in VASP.", "check_against_measurements": {"summary": "Barriers for holes were compared with 18 photoemission values from three groups, mostly of simple oxides on GaN. A change of insulator within one group's values was 0.63 eV off, against 1.03 eV for predicting no change, but among the metal oxides alone it was hardly better than predicting no change. Barriers for electrons failed the same check (1.6 eV off, no better than no change), and oxynitrides, the interface's own dipole and the other properties are unchecked.", "properties": {"barrier for holes": {"bar": "missed, with an error in a change of 0.63 eV, where 0.5 was allowed and predicting no change gives 1.03", "least_change_taken_as_resolved": "0.65 eV"}}, "failed": {"barrier for electrons": "an error in a change of 1.63 eV, against a bar of 0.50 and 1.60 for predicting no change"}}, "known_limit": "Against 12 measured cases on GaN and SiC, ten of this method's conduction edges were within about 0.8 eV, as often high as low. MgO's was about 3 eV too low, and that of an oxide of Al and Ti 1.5 eV too high. So a change in the barrier for electrons between insulators was no better than predicting none.", "caveats": ["By our own rule, a cell is partly crystallised if its cations' strongest Bragg peak is over half a perfect crystal's. Glassy ones have 0.15 to 0.4 of it, and some lie between.", "The hybrid's gaps of these glasses can miss those of real films by about 2 eV either way. Silica's is 9.9 eV against a measured 8.9 (Afanas'ev and Stesmans, 2000), and MgO's barriers on GaN are 2.3 eV for holes and 0.1 for electrons, against a measured 1.2 and 2.8 (Supardan and colleagues, 2019)."], "quench_ps": 13.8, "partly_crystallised": false, "density_g_cm3": 2.188, "optical_permittivity_zz": 2.494, "gap_ev": {"r2scan": 4.724, "hse06": 5.692, "dielectric_dependent_pbe0": 7.85, "dielectric_dependent_pbe0_with_vibrations": 7.792}, "cations": {"B": {"anions_around": 2.88, "median_bond_angstrom": 1.379}, "Si": {"anions_around": 3.96, "median_bond_angstrom": 1.646}}, "largest_force_left_ev_angstrom": 0.061, "structure_from_learned_potential": {"lattice_angstrom": [[11.732, 0.0, 0.0], [0.0, 11.732, 0.0], [0.0, 0.0, 11.732]], "sites_fractional": [["O", 0.0405, 0.176, 0.1641], ["Si", 0.3099, 0.4241, 0.0097], ["O", 0.0512, 0.5767, 0.0509], ["B", 0.6541, 0.5011, 0.6677], ["O", 0.0776, 0.3973, 0.1543], ["O", 0.7803, 0.077, 0.0557], ["O", 0.4952, 0.8951, 0.8801], ["O", 0.1293, 0.8972, 0.773], ["B", 0.192, 0.8544, 0.0752], ["B", 0.7503, 0.5984, 0.1915], ["O", 0.216, 0.3829, 0.4142], ["O", 0.4703, 0.3715, 0.2542], ["N", 0.912, 0.7526, 0.722], ["N", 0.842, 0.8851, 0.3334], ["Si", 0.8902, 0.7575, 0.297], ["O", 0.2703, 0.7685, 0.1033], ["Si", 0.8353, 0.4197, 0.0581], ["N", 0.3552, 0.0474, 0.9984], ["B", 0.3601, 0.9914, 0.5418], ["B", 0.1352, 0.1641, 0.5712], ["B", 0.2056, 0.4995, 0.4151], ["Si", 0.475, 0.3582, 0.1183], ["Si", 0.0806, 0.68, 0.4542], ["Si", 0.04, 0.6851, 0.7059], ["B", 0.7183, 0.5014, 0.871], ["B", 0.2377, 0.3788, 0.7775], ["O", 0.7789, 0.6722, 0.2755], ["B", 0.2882, 0.6985, 0.3919], ["Si", 0.4057, 0.7634, 0.1231], ["B", 0.4604, 0.3299, 0.3646], ["O", 0.0012, 0.1591, 0.8161], ["N", 0.1966, 0.9578, 0.1487], ["O", 0.7508, 0.8521, 0.5559], ["N", 0.1252, 0.8438, 0.9733], ["B", 0.8771, 0.0204, 0.0231], ["O", 0.6456, 0.4779, 0.785], ["O", 0.8596, 0.3387, 0.172], ["O", 0.0949, 0.7197, 0.5839], ["O", 0.7863, 0.5958, 0.8674], ["B", 0.1707, 0.8062, 0.8521], ["Si", 0.8305, 0.7252, 0.8438], ["O", 0.4408, 0.5921, 0.5732], ["N", 0.0705, 0.2278, 0.4831], ["O", 0.6729, 0.9237, 0.1319], ["B", 0.645, 0.3251, 0.9764], ["B", 0.5475, 0.609, 0.255], ["Si", 0.526, 0.6807, 0.6366], ["Si", 0.9399, 0.6558, 0.0752], ["O", 0.1014, 0.543, 0.4388], ["Si", 0.0897, 0.0559, 0.1061], ["N", 0.66, 0.4074, 0.5921], ["O", 0.5232, 0.8011, 0.5671], ["N", 0.444, 0.8963, 0.1689], ["O", 0.1077, 0.0757, 0.6368], ["N", 0.2408, 0.2294, 0.5608], ["O", 0.5668, 0.0597, 0.2734], ["O", 0.8576, 0.2189, 0.4229], ["O", 0.5917, 0.3018, 0.0791], ["O", 0.4566, 0.6664, 0.2072], ["Si", 0.1976, 0.0013, 0.7183], ["O", 0.8602, 0.9905, 0.6876], ["Si", 0.4828, 0.8489, 0.4441], ["B", 0.6424, 0.3059, 0.6316], ["Si", 0.3372, 0.0032, 0.1406], ["O", 0.2543, 0.4176, 0.8869], ["N", 0.9701, 0.9752, 0.091], ["O", 0.2502, 0.0827, 0.8197], ["O", 0.2311, 0.5034, 0.0877], ["B", 0.6796, 0.0188, 0.0609], ["O", 0.3532, 0.0964, 0.2432], ["O", 0.2946, 0.8012, 0.8546], ["O", 0.6343, 0.5728, 0.184], ["N", 0.6033, 0.8557, 0.3595], ["O", 0.0102, 0.5494, 0.6984], ["O", 0.1235, 0.6998, 0.8127], ["Si", 0.8166, 0.8573, 0.6813], ["O", 0.9572, 0.7029, 0.4053], ["N", 0.4491, 0.4808, 0.0304], ["N", 0.4313, 0.9902, 0.4474], ["Si", 0.4258, 0.7785, 0.8628], ["B", 0.3325, 0.2488, 0.6389], ["O", 0.3821, 0.7684, 0.3972], ["O", 0.5874, 0.0549, 0.0017], ["B", 0.4647, 0.5918, 0.0125], ["O", 0.4854, 0.0993, 0.8047], ["O", 0.6478, 0.6156, 0.6357], ["N", 0.9053, 0.7522, 0.9687], ["N", 0.894, 0.9771, 0.908], ["Si", 0.9243, 0.2719, 0.852], ["B", 0.1773, 0.2949, 0.4774], ["B", 0.6874, 0.2171, 0.8026], ["O", 0.1826, 0.7453, 0.385], ["Si", 0.577, 0.9283, 0.2301], ["B", 0.1148, 0.4929, 0.0987], ["B", 0.509, 0.163, 0.7119], ["B", 0.0291, 0.442, 0.7316], ["N", 0.8355, 0.5591, 0.1095], ["N", 0.8033, 0.1906, 0.8178], ["N", 0.3026, 0.9657, 0.6292], ["Si", 0.4791, 0.0257, 0.9206], ["B", 0.9577, 0.2242, 0.4492], ["O", 0.1367, 0.393, 0.7249], ["N", 0.7213, 0.4206, 0.9669], ["Si", 0.4363, 0.5391, 0.4466], ["N", 0.9415, 0.3319, 0.9849], ["N", 0.4564, 0.7035, 0.9921], ["O", 0.9691, 0.7375, 0.1841], ["O", 0.1543, 0.1117, 0.9941], ["O", 0.328, 0.3258, 0.7271], ["B", 0.2507, 0.0805, 0.9365], ["Si", 0.9845, 0.8784, 0.9762], ["O", 0.3541, 0.3053, 0.0698], ["O", 0.6194, 0.2581, 0.8879], ["O", 0.4648, 0.2183, 0.3927], ["Si", 0.9862, 0.2961, 0.1229], ["O", 0.7341, 0.8177, 0.7915], ["O", 0.4462, 0.4023, 0.4527], ["Si", 0.89, 0.0707, 0.7978], ["Si", 0.4514, 0.0936, 0.3413], ["Si", 0.7378, 0.8649, 0.4194], ["O", 0.5423, 0.5832, 0.3674], ["N", 0.3031, 0.5752, 0.3972], ["O", 0.4289, 0.1854, 0.6306], ["O", 0.4804, 0.7009, 0.7643], ["O", 0.9379, 0.3767, 0.7623], ["N", 0.6235, 0.2069, 0.6932]]}, "structure_after_r2scan": {"lattice_angstrom": [[11.924, 0.261, -0.184], [0.261, 11.603, 0.328], [-0.184, 0.328, 11.772]], "sites_fractional": [["O", 0.0498, 0.1634, 0.1621], ["Si", 0.3155, 0.4189, 0.0091], ["O", 0.0521, 0.576, 0.0643], ["B", 0.6665, 0.5017, 0.6654], ["O", 0.0916, 0.382, 0.1473], ["O", 0.7741, 0.0648, 0.0504], ["O", 0.4834, 0.8995, 0.8657], ["O", 0.128, 0.9011, 0.7687], ["B", 0.1961, 0.8444, 0.0693], ["B", 0.7559, 0.5886, 0.1988], ["O", 0.218, 0.3902, 0.3976], ["O", 0.4803, 0.3783, 0.2548], ["N", 0.9063, 0.7616, 0.7276], ["N", 0.8388, 0.8666, 0.3494], ["Si", 0.8889, 0.7428, 0.3049], ["O", 0.2791, 0.7579, 0.0981], ["Si", 0.8393, 0.4176, 0.0632], ["N", 0.3501, 0.0453, 0.9924], ["B", 0.3533, 0.9927, 0.5386], ["B", 0.1315, 0.1771, 0.5636], ["B", 0.2219, 0.5036, 0.424], ["Si", 0.4848, 0.3562, 0.1215], ["Si", 0.0903, 0.682, 0.467], ["Si", 0.0342, 0.6948, 0.7076], ["B", 0.7257, 0.5019, 0.874], ["B", 0.235, 0.3765, 0.7783], ["O", 0.7833, 0.6579, 0.2832], ["B", 0.2931, 0.7008, 0.3933], ["Si", 0.4126, 0.7564, 0.1206], ["B", 0.4558, 0.33, 0.3608], ["O", 0.9936, 0.1627, 0.8108], ["N", 0.1992, 0.9451, 0.1407], ["O", 0.7387, 0.8672, 0.5627], ["N", 0.1254, 0.8378, 0.9694], ["B", 0.8741, 0.0161, 0.0193], ["O", 0.6716, 0.4666, 0.781], ["O", 0.877, 0.332, 0.1764], ["O", 0.0806, 0.7407, 0.5861], ["O", 0.782, 0.6021, 0.8733], ["B", 0.1693, 0.8046, 0.8497], ["Si", 0.8288, 0.7304, 0.848], ["O", 0.4506, 0.5835, 0.5749], ["N", 0.0698, 0.2435, 0.468], ["O", 0.6716, 0.9204, 0.1441], ["B", 0.6497, 0.3267, 0.9845], ["B", 0.5576, 0.5967, 0.2602], ["Si", 0.5239, 0.6762, 0.6403], ["Si", 0.9383, 0.6535, 0.0835], ["O", 0.1345, 0.5467, 0.4824], ["Si", 0.0914, 0.0468, 0.0985], ["N", 0.6666, 0.4143, 0.5871], ["O", 0.5142, 0.8001, 0.5699], ["N", 0.4444, 0.8896, 0.1648], ["O", 0.1028, 0.0865, 0.6288], ["N", 0.2343, 0.2398, 0.5577], ["O", 0.5493, 0.0586, 0.2678], ["O", 0.856, 0.2327, 0.4265], ["O", 0.6026, 0.2998, 0.0888], ["O", 0.4654, 0.654, 0.206], ["Si", 0.1936, 0.0055, 0.712], ["O", 0.8499, 0.005, 0.6858], ["Si", 0.4783, 0.8486, 0.4431], ["B", 0.6414, 0.3139, 0.6299], ["Si", 0.3331, 0.9957, 0.1338], ["O", 0.2599, 0.4077, 0.887], ["N", 0.973, 0.9715, 0.0861], ["O", 0.243, 0.0843, 0.8123], ["O", 0.2343, 0.497, 0.0815], ["B", 0.6758, 0.0099, 0.061], ["O", 0.3381, 0.0882, 0.233], ["O", 0.2921, 0.7946, 0.8531], ["O", 0.6438, 0.56, 0.1932], ["N", 0.5991, 0.8536, 0.3645], ["O", 0.0107, 0.5587, 0.6975], ["O", 0.1224, 0.7001, 0.8122], ["Si", 0.8092, 0.8714, 0.6855], ["O", 0.9724, 0.6776, 0.4014], ["N", 0.45, 0.4785, 0.0261], ["N", 0.422, 0.99, 0.4449], ["Si", 0.4232, 0.7787, 0.858], ["B", 0.3273, 0.2561, 0.634], ["O", 0.3844, 0.7696, 0.3908], ["O", 0.5815, 0.043, 0.9982], ["B", 0.4681, 0.5904, 0.0087], ["O", 0.4769, 0.1167, 0.8087], ["O", 0.6505, 0.6204, 0.6418], ["N", 0.9066, 0.7519, 0.9703], ["N", 0.8912, 0.9795, 0.9045], ["Si", 0.9204, 0.2775, 0.8507], ["B", 0.175, 0.3051, 0.4652], ["B", 0.6825, 0.2293, 0.8085], ["O", 0.1872, 0.7488, 0.3967], ["Si", 0.5703, 0.9259, 0.231], ["B", 0.1217, 0.4852, 0.0987], ["B", 0.504, 0.1769, 0.7131], ["B", 0.0256, 0.4476, 0.7338], ["N", 0.8378, 0.5559, 0.1148], ["N", 0.7993, 0.2034, 0.8174], ["N", 0.2984, 0.9706, 0.6271], ["Si", 0.4719, 0.0263, 0.9164], ["B", 0.9566, 0.2411, 0.4413], ["O", 0.1293, 0.3899, 0.735], ["N", 0.722, 0.4228, 0.9757], ["Si", 0.4468, 0.5349, 0.4483], ["N", 0.9404, 0.3302, 0.9847], ["N", 0.4644, 0.7051, 0.9907], ["O", 0.9591, 0.7359, 0.1881], ["O", 0.1493, 0.108, 0.9853], ["O", 0.3223, 0.331, 0.7209], ["B", 0.2445, 0.0793, 0.9286], ["Si", 0.9863, 0.8759, 0.9735], ["O", 0.3684, 0.2999, 0.0764], ["O", 0.6208, 0.2639, 0.8972], ["O", 0.4369, 0.2169, 0.3789], ["Si", 0.9969, 0.289, 0.1201], ["O", 0.7316, 0.8295, 0.7955], ["O", 0.4513, 0.395, 0.4525], ["Si", 0.8833, 0.08, 0.7948], ["Si", 0.4345, 0.0916, 0.3325], ["Si", 0.732, 0.8603, 0.4266], ["O", 0.5531, 0.5764, 0.3744], ["N", 0.3142, 0.5769, 0.3947], ["O", 0.427, 0.1968, 0.625], ["O", 0.4766, 0.696, 0.7651], ["O", 0.9331, 0.3882, 0.7622], ["N", 0.6157, 0.2199, 0.7008]]}, "run_times": ["r²SCAN and HSE06 on the channel's crystal in our DFT code (4 atoms): 11 s on 16 vCPUs (Intel Xeon).", "melt, quench and vibrations of the glass with PET-MAD, 6 runs (126 atoms): 2,983 to 3,091 s each on 4 vCPUs (AMD EPYC).", "r²SCAN relaxation of the glass in our DFT code, 6 runs (126 atoms): 103 to 476 s each on 16 vCPUs (AMD EPYC).", "levels of the glass in our DFT code, once with HSE06 and twice with dielectric-dependent PBE0, 6 runs (126 atoms): 282 to 423 s each on 16 vCPUs (AMD EPYC, Intel Xeon).", "melt and quench of the insulator on the channel with PET-MAD, 10 runs (312 atoms): 1,019 to 1,693 s each on 16 vCPUs (AMD EPYC, Intel Xeon).", "r²SCAN relaxation of the stack in our DFT code, 10 runs (402 atoms): 353 to 1,371 s each on 16 vCPUs (AMD EPYC, Intel Xeon)."]}